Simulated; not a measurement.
{"series": "on several surfaces: YCp₃ binds at X–H and loses Cp as CpH", "what_changes": "the surface", "about": "These values are gathered from the members' own records, and the series may have further members that aren't given here. A pair of members is compared in the methods that have both. The methods disagree on it if two put it in opposite orders, each by more than any stated margin, and it's otherwise too close to tell if one is within that margin. Signs are counted likewise. A percentage is null where the mean size is within the margin. Agreement between methods doesn't show that they're right.", "quantities": [{"quantity": "the barrier from the lowest earlier minimum on the surface to the saddle, in eV", "methods_and_checks": ["Plane-wave PAW DFT on slabs in the DFT code, with no zero-point terms. A learned potential proposed the structures, r²SCAN+rVV10 converged them, and any other method is a single point on those. This sort of step missed our check against measurements. Against 4 measured apparent activation energies, of silanes with silica's OH and of water with Al–CH₃, with zero-point terms added, r²SCAN+rVV10 was off by 0.27 eV on average (31% of their mean size), and too low in 2. On the same structures the error was 0.26 eV (30%) in HSE06-D3(BJ), 0.28 eV (33%) in rev-vdW-DF2, 0.48 eV (56%) in RPBE. Of 5 differences over 0.3 eV between those cases, r²SCAN+rVV10 had the right sign in 3, and was off by 0.45 eV (55%) on average. One reference was measured in supercritical CO₂, and one is our slope through two measured rates. No barrier of a metal precursor, or on a nitride, was checked. As a rough test of energies, one molecule's ligand exchanges in r²SCAN+rVV10 released this share of a whole cycle's measured heat, which includes the film's condensation: 72% for Al₂O₃. RPBE has no dispersion term, so can put a state that dispersion binds, as it does a large adsorbed molecule, far too high. The methods' agreement is therefore also counted without it."], "members": [{"member": "hydroxylated bixbyite Y₂O₃(111), with 3.1 bridging OH per nm²", "note": "Its own record lists a doubt. Its path starts with a bond already parted, so its barrier may be only a later part's.", "r²SCAN+rVV10": 0.8, "HSE06-D3(BJ)": 0.8, "rev-vdW-DF2": 0.71, "RPBE": 0.98, "ωB97M-V": 1.03}, {"member": "α-cristobalite SiO₂(101) with 4.9 single silanols per nm²", "r²SCAN+rVV10": 0.67, "HSE06-D3(BJ)": 0.72, "rev-vdW-DF2": 0.59, "RPBE": 0.66, "ωB97M-V": 0.86}], "agreement": {"margin": 0.03, "all methods but RPBE": {"on_each_member's_sign": {"agree": 2, "disagree": 0}, "on_each_pair's_order": {"agree": 1, "disagree": 0}}, "all methods": {"on_each_member's_sign": {"agree": 2, "disagree": 0}, "on_each_pair's_order": {"agree": 1, "disagree": 0}}, "HSE06-D3(BJ) against r²SCAN+rVV10": {"on_each_member's_sign": {"agree": 2, "disagree": 0}, "on_each_pair's_order": {"agree": 1, "disagree": 0}, "mean_difference": 0.025, "mean_absolute_difference_as_percent_of_the_mean_size": 3.4, "mean_absolute_difference_in_changes_between_members_as_percent_of_their_mean_size": 38.5}, "rev-vdW-DF2 against r²SCAN+rVV10": {"on_each_member's_sign": {"agree": 2, "disagree": 0}, "on_each_pair's_order": {"agree": 1, "disagree": 0}, "mean_difference": -0.085, "mean_absolute_difference_as_percent_of_the_mean_size": 11.6, "mean_absolute_difference_in_changes_between_members_as_percent_of_their_mean_size": 7.7}, "ωB97M-V against r²SCAN+rVV10": {"on_each_member's_sign": {"agree": 2, "disagree": 0}, "on_each_pair's_order": {"agree": 1, "disagree": 0}, "mean_difference": 0.21, "mean_absolute_difference_as_percent_of_the_mean_size": 28.6, "mean_absolute_difference_in_changes_between_members_as_percent_of_their_mean_size": 30.8}, "RPBE against r²SCAN+rVV10": {"on_each_member's_sign": {"agree": 2, "disagree": 0}, "on_each_pair's_order": {"agree": 1, "disagree": 0}, "mean_difference": 0.085, "mean_absolute_difference_as_percent_of_the_mean_size": 12.9, "mean_absolute_difference_in_changes_between_members_as_percent_of_their_mean_size": 146.2}}}, {"quantity": "the largest rise on the whole way from the reactants to the products, any desorption included, in eV", "methods_and_checks": ["Plane-wave PAW DFT on slabs in the DFT code, with no zero-point terms. A learned potential proposed the structures, r²SCAN+rVV10 converged them, and any other method is a single point on those. This sort of step missed our check against measurements. Against 4 measured apparent activation energies, of silanes with silica's OH and of water with Al–CH₃, with zero-point terms added, r²SCAN+rVV10 was off by 0.27 eV on average (31% of their mean size), and too low in 2. On the same structures the error was 0.26 eV (30%) in HSE06-D3(BJ), 0.28 eV (33%) in rev-vdW-DF2, 0.48 eV (56%) in RPBE. Of 5 differences over 0.3 eV between those cases, r²SCAN+rVV10 had the right sign in 3, and was off by 0.45 eV (55%) on average. One reference was measured in supercritical CO₂, and one is our slope through two measured rates. No barrier of a metal precursor, or on a nitride, was checked. As a rough test of energies, one molecule's ligand exchanges in r²SCAN+rVV10 released this share of a whole cycle's measured heat, which includes the film's condensation: 72% for Al₂O₃. RPBE has no dispersion term, so can put a state that dispersion binds, as it does a large adsorbed molecule, far too high. The methods' agreement is therefore also counted without it."], "members": [{"member": "hydroxylated bixbyite Y₂O₃(111), with 3.1 bridging OH per nm²", "note": "Its own record lists a doubt. Its path starts with a bond already parted, so its barrier may be only a later part's.", "r²SCAN+rVV10": 0.88, "HSE06-D3(BJ)": 0.87, "rev-vdW-DF2": 0.71, "RPBE": 1.48, "ωB97M-V": 1.03}, {"member": "α-cristobalite SiO₂(101) with 4.9 single silanols per nm²", "r²SCAN+rVV10": 0.78, "HSE06-D3(BJ)": 0.72, "rev-vdW-DF2": 0.66, "RPBE": 0.78, "ωB97M-V": 0.86}], "agreement": {"margin": 0.03, "all methods but RPBE": {"on_each_member's_sign": {"agree": 2, "disagree": 0}, "on_each_pair's_order": {"agree": 1, "disagree": 0}}, "all methods": {"on_each_member's_sign": {"agree": 2, "disagree": 0}, "on_each_pair's_order": {"agree": 1, "disagree": 0}}, "HSE06-D3(BJ) against r²SCAN+rVV10": {"on_each_member's_sign": {"agree": 2, "disagree": 0}, "on_each_pair's_order": {"agree": 1, "disagree": 0}, "mean_difference": -0.035, "mean_absolute_difference_as_percent_of_the_mean_size": 4.2, "mean_absolute_difference_in_changes_between_members_as_percent_of_their_mean_size": 50.0}, "rev-vdW-DF2 against r²SCAN+rVV10": {"on_each_member's_sign": {"agree": 2, "disagree": 0}, "on_each_pair's_order": {"agree": 1, "disagree": 0}, "mean_difference": -0.145, "mean_absolute_difference_as_percent_of_the_mean_size": 17.5, "mean_absolute_difference_in_changes_between_members_as_percent_of_their_mean_size": 50.0}, "ωB97M-V against r²SCAN+rVV10": {"on_each_member's_sign": {"agree": 2, "disagree": 0}, "on_each_pair's_order": {"agree": 1, "disagree": 0}, "mean_difference": 0.115, "mean_absolute_difference_as_percent_of_the_mean_size": 13.9, "mean_absolute_difference_in_changes_between_members_as_percent_of_their_mean_size": 70.0}, "RPBE against r²SCAN+rVV10": {"on_each_member's_sign": {"agree": 2, "disagree": 0}, "on_each_pair's_order": {"agree": 1, "disagree": 0}, "mean_difference": 0.3, "mean_absolute_difference_as_percent_of_the_mean_size": 36.1, "mean_absolute_difference_in_changes_between_members_as_percent_of_their_mean_size": 600.0}}}, {"quantity": "the saddle's energy from the gas, in eV", "methods_and_checks": ["Plane-wave PAW DFT on slabs in the DFT code, with no zero-point terms. A learned potential proposed the structures, r²SCAN+rVV10 converged them, and any other method is a single point on those. This sort of step missed our check against measurements. Against 4 measured apparent activation energies, of silanes with silica's OH and of water with Al–CH₃, with zero-point terms added, r²SCAN+rVV10 was off by 0.27 eV on average (31% of their mean size), and too low in 2. On the same structures the error was 0.26 eV (30%) in HSE06-D3(BJ), 0.28 eV (33%) in rev-vdW-DF2, 0.48 eV (56%) in RPBE. Of 5 differences over 0.3 eV between those cases, r²SCAN+rVV10 had the right sign in 3, and was off by 0.45 eV (55%) on average. One reference was measured in supercritical CO₂, and one is our slope through two measured rates. No barrier of a metal precursor, or on a nitride, was checked. As a rough test of energies, one molecule's ligand exchanges in r²SCAN+rVV10 released this share of a whole cycle's measured heat, which includes the film's condensation: 72% for Al₂O₃. RPBE has no dispersion term, so can put a state that dispersion binds, as it does a large adsorbed molecule, far too high. The methods' agreement is therefore also counted without it."], "members": [{"member": "hydroxylated bixbyite Y₂O₃(111), with 3.1 bridging OH per nm²", "note": "Its own record lists a doubt. Its path starts with a bond already parted, so its barrier may be only a later part's.", "r²SCAN+rVV10": -0.8, "HSE06-D3(BJ)": -1.04, "rev-vdW-DF2": -0.55, "RPBE": 1.48, "ωB97M-V": -0.62}, {"member": "α-cristobalite SiO₂(101) with 4.9 single silanols per nm²", "r²SCAN+rVV10": -0.81, "HSE06-D3(BJ)": -0.77, "rev-vdW-DF2": -0.7, "RPBE": 0.78, "ωB97M-V": -0.67}], "agreement": {"margin": 0.03, "all methods but RPBE": {"on_each_member's_sign": {"agree": 2, "disagree": 0}, "on_each_pair's_order": {"agree": 0, "disagree": 1}}, "all methods": {"on_each_member's_sign": {"agree": 0, "disagree": 2}, "on_each_pair's_order": {"agree": 0, "disagree": 1}}, "HSE06-D3(BJ) against r²SCAN+rVV10": {"on_each_member's_sign": {"agree": 2, "disagree": 0}, "on_each_pair's_order": {"agree": 0, "disagree": 0, "too_close_to_tell": 1}, "mean_difference": -0.1, "mean_absolute_difference_as_percent_of_the_mean_size": 17.4, "mean_absolute_difference_in_changes_between_members_as_percent_of_their_mean_size": null}, "rev-vdW-DF2 against r²SCAN+rVV10": {"on_each_member's_sign": {"agree": 2, "disagree": 0}, "on_each_pair's_order": {"agree": 0, "disagree": 0, "too_close_to_tell": 1}, "mean_difference": 0.18, "mean_absolute_difference_as_percent_of_the_mean_size": 22.4, "mean_absolute_difference_in_changes_between_members_as_percent_of_their_mean_size": null}, "ωB97M-V against r²SCAN+rVV10": {"on_each_member's_sign": {"agree": 2, "disagree": 0}, "on_each_pair's_order": {"agree": 0, "disagree": 0, "too_close_to_tell": 1}, "mean_difference": 0.16, "mean_absolute_difference_as_percent_of_the_mean_size": 19.9, "mean_absolute_difference_in_changes_between_members_as_percent_of_their_mean_size": null}, "RPBE against r²SCAN+rVV10": {"on_each_member's_sign": {"agree": 0, "disagree": 2}, "on_each_pair's_order": {"agree": 0, "disagree": 0, "too_close_to_tell": 1}, "mean_difference": 1.94, "mean_absolute_difference_as_percent_of_the_mean_size": 240.4, "mean_absolute_difference_in_changes_between_members_as_percent_of_their_mean_size": null}}}, {"quantity": "the adsorption energy, in eV", "methods_and_checks": ["Plane-wave PAW DFT on slabs in the DFT code, with no zero-point terms. A learned potential proposed the structures, r²SCAN+rVV10 converged them, and any other method is a single point on those. This sort of step missed our check against measurements. Against 4 measured apparent activation energies, of silanes with silica's OH and of water with Al–CH₃, with zero-point terms added, r²SCAN+rVV10 was off by 0.27 eV on average (31% of their mean size), and too low in 2. On the same structures the error was 0.26 eV (30%) in HSE06-D3(BJ), 0.28 eV (33%) in rev-vdW-DF2, 0.48 eV (56%) in RPBE. Of 5 differences over 0.3 eV between those cases, r²SCAN+rVV10 had the right sign in 3, and was off by 0.45 eV (55%) on average. One reference was measured in supercritical CO₂, and one is our slope through two measured rates. No barrier of a metal precursor, or on a nitride, was checked. As a rough test of energies, one molecule's ligand exchanges in r²SCAN+rVV10 released this share of a whole cycle's measured heat, which includes the film's condensation: 72% for Al₂O₃. RPBE has no dispersion term, so can put a state that dispersion binds, as it does a large adsorbed molecule, far too high. The methods' agreement is therefore also counted without it."], "members": [{"member": "hydroxylated bixbyite Y₂O₃(111), with 3.1 bridging OH per nm²", "note": "Its own record lists a doubt. In its adsorbed state a bond of the surface's own has already changed. Its path starts with a bond already parted, so its barrier may be only a later part's.", "r²SCAN+rVV10": -1.6, "HSE06-D3(BJ)": -1.85, "rev-vdW-DF2": -1.26, "RPBE": 0.49, "ωB97M-V": -1.65}, {"member": "α-cristobalite SiO₂(101) with 4.9 single silanols per nm²", "r²SCAN+rVV10": -1.48, "HSE06-D3(BJ)": -1.5, "rev-vdW-DF2": -1.29, "RPBE": 0.12, "ωB97M-V": -1.53}], "agreement": {"margin": 0.03, "all methods but RPBE": {"on_each_member's_sign": {"agree": 2, "disagree": 0}, "on_each_pair's_order": {"agree": 0, "disagree": 0, "too_close_to_tell": 1}}, "all methods": {"on_each_member's_sign": {"agree": 0, "disagree": 2}, "on_each_pair's_order": {"agree": 0, "disagree": 1}}, "HSE06-D3(BJ) against r²SCAN+rVV10": {"on_each_member's_sign": {"agree": 2, "disagree": 0}, "on_each_pair's_order": {"agree": 1, "disagree": 0}, "mean_difference": -0.135, "mean_absolute_difference_as_percent_of_the_mean_size": 8.8, "mean_absolute_difference_in_changes_between_members_as_percent_of_their_mean_size": 191.7}, "rev-vdW-DF2 against r²SCAN+rVV10": {"on_each_member's_sign": {"agree": 2, "disagree": 0}, "on_each_pair's_order": {"agree": 0, "disagree": 0, "too_close_to_tell": 1}, "mean_difference": 0.265, "mean_absolute_difference_as_percent_of_the_mean_size": 17.2, "mean_absolute_difference_in_changes_between_members_as_percent_of_their_mean_size": 125.0}, "ωB97M-V against r²SCAN+rVV10": {"on_each_member's_sign": {"agree": 2, "disagree": 0}, "on_each_pair's_order": {"agree": 1, "disagree": 0}, "mean_difference": -0.05, "mean_absolute_difference_as_percent_of_the_mean_size": 3.2, "mean_absolute_difference_in_changes_between_members_as_percent_of_their_mean_size": 0.0}, "RPBE against r²SCAN+rVV10": {"on_each_member's_sign": {"agree": 0, "disagree": 2}, "on_each_pair's_order": {"agree": 0, "disagree": 1}, "mean_difference": 1.84, "mean_absolute_difference_as_percent_of_the_mean_size": 119.8, "mean_absolute_difference_in_changes_between_members_as_percent_of_their_mean_size": 408.3}}}, {"quantity": "the reaction energy, in eV", "methods_and_checks": ["Plane-wave PAW DFT on slabs in the DFT code, with no zero-point terms. A learned potential proposed the structures, r²SCAN+rVV10 converged them, and any other method is a single point on those. This sort of step missed our check against measurements. Against 4 measured apparent activation energies, of silanes with silica's OH and of water with Al–CH₃, with zero-point terms added, r²SCAN+rVV10 was off by 0.27 eV on average (31% of their mean size), and too low in 2. On the same structures the error was 0.26 eV (30%) in HSE06-D3(BJ), 0.28 eV (33%) in rev-vdW-DF2, 0.48 eV (56%) in RPBE. Of 5 differences over 0.3 eV between those cases, r²SCAN+rVV10 had the right sign in 3, and was off by 0.45 eV (55%) on average. One reference was measured in supercritical CO₂, and one is our slope through two measured rates. No barrier of a metal precursor, or on a nitride, was checked. As a rough test of energies, one molecule's ligand exchanges in r²SCAN+rVV10 released this share of a whole cycle's measured heat, which includes the film's condensation: 72% for Al₂O₃. RPBE has no dispersion term, so can put a state that dispersion binds, as it does a large adsorbed molecule, far too high. The methods' agreement is therefore also counted without it."], "members": [{"member": "hydroxylated bixbyite Y₂O₃(111), with 3.1 bridging OH per nm²", "note": "Its own record lists a doubt. Its path starts with a bond already parted, so its barrier may be only a later part's.", "r²SCAN+rVV10": -0.8, "HSE06-D3(BJ)": -1.11, "rev-vdW-DF2": -0.75, "RPBE": -0.08, "ωB97M-V": -0.81}, {"member": "α-cristobalite SiO₂(101) with 4.9 single silanols per nm²", "r²SCAN+rVV10": -1.05, "HSE06-D3(BJ)": -1.1, "rev-vdW-DF2": -1.03, "RPBE": -0.34, "ωB97M-V": -1.14}], "agreement": {"margin": 0.03, "all methods but RPBE": {"on_each_member's_sign": {"agree": 2, "disagree": 0}, "on_each_pair's_order": {"agree": 0, "disagree": 0, "too_close_to_tell": 1}}, "all methods": {"on_each_member's_sign": {"agree": 2, "disagree": 0}, "on_each_pair's_order": {"agree": 0, "disagree": 0, "too_close_to_tell": 1}}, "HSE06-D3(BJ) against r²SCAN+rVV10": {"on_each_member's_sign": {"agree": 2, "disagree": 0}, "on_each_pair's_order": {"agree": 0, "disagree": 0, "too_close_to_tell": 1}, "mean_difference": -0.18, "mean_absolute_difference_as_percent_of_the_mean_size": 19.5, "mean_absolute_difference_in_changes_between_members_as_percent_of_their_mean_size": 104.0}, "rev-vdW-DF2 against r²SCAN+rVV10": {"on_each_member's_sign": {"agree": 2, "disagree": 0}, "on_each_pair's_order": {"agree": 1, "disagree": 0}, "mean_difference": 0.035, "mean_absolute_difference_as_percent_of_the_mean_size": 3.8, "mean_absolute_difference_in_changes_between_members_as_percent_of_their_mean_size": 12.0}, "ωB97M-V against r²SCAN+rVV10": {"on_each_member's_sign": {"agree": 2, "disagree": 0}, "on_each_pair's_order": {"agree": 1, "disagree": 0}, "mean_difference": -0.05, "mean_absolute_difference_as_percent_of_the_mean_size": 5.4, "mean_absolute_difference_in_changes_between_members_as_percent_of_their_mean_size": 32.0}, "RPBE against r²SCAN+rVV10": {"on_each_member's_sign": {"agree": 2, "disagree": 0}, "on_each_pair's_order": {"agree": 1, "disagree": 0}, "mean_difference": 0.715, "mean_absolute_difference_as_percent_of_the_mean_size": 77.3, "mean_absolute_difference_in_changes_between_members_as_percent_of_their_mean_size": 4.0}}}]}